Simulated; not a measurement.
{"formula": "Na3BiSc2Te6", "space_group": "C2/m", "property": "relaxed structure and formation energy", "method": {"name": "r²SCAN+rVV10", "program": "dft"}, "notes": ["A learned potential took the relaxation's first steps, and DFT finished it. No distortion of lower symmetry was looked for, except any that an order of spins or orbitals brings, so the crystal may be unstable against one.", "The values with spin–orbit coupling rest on a further run, with no atom moved. All the others leave it out. In our tests on four compounds of Pb, formation energies lay 0.12 eV per atom below measured enthalpies on average without the coupling, and 0.03 below with it.", "The hull is built from a list of measured and predicted phases of these elements, in the same method. Most of those were relaxed by a learned potential and then loosely by DFT, which in a few left the potential's cell as it was.", "In our tests the cohesive energies of 22 transition metals missed by 0.4 eV per atom on average, and a compound carries its elements' errors in proportion.", "Without spin–orbit coupling, which lowers free atoms of Tl, Pb, Bi and Po, the cohesive energy is too high.", "A label such as Na1 counts that element's sites, in the structure's order.", "The formation energy is relative to bcc Na, rhombohedral Bi, hcp Sc (ferromagnetic in r²SCAN+rVV10, unlike the real metal; the moments lower that metal by about 40 meV per Sc atom) and trigonal Te.", "Our list of phases has no other structure of this formula, so none was compared.", "Without spin–orbit coupling, the gap in r²SCAN+rVV10 of a compound of Pb, Bi or Po can be far wider than the real one, as it is in PbTe and Bi₂Te₃.", "With spin–orbit coupling a gap in r²SCAN+rVV10 is usually too narrow, so it needn't be nearer the real one than the gap without."], "structure": {"cell": {"a": 7.467, "b": 12.938, "c": 7.811, "beta": 108.64}, "sites": [["Na", "2a", 0, 0, 0], ["Na", "4g", 0, 0.3416, 0], ["Bi", "2d", 0, 0.5, 0.5], ["Sc", "4h", 0, 0.1681, 0.5], ["Te", "4i", 0.2261, 0, 0.7254], ["Te", "8j", 0.2491, 0.1742, 0.2717]], "relaxed_in": "r²SCAN+rVV10", "before_relaxation": {"source": "a calculated one from the Alexandria database", "space_group": "C2/m", "cell": {"a": 7.522, "b": 13.044, "c": 7.952, "beta": 108.53}, "sites": [["Na", "2a", 0, 0, 0], ["Na", "4g", 0, 0.3424, 0], ["Bi", "2d", 0, 0.5, 0.5], ["Sc", "4h", 0, 0.1684, 0.5], ["Te", "4i", 0.2241, 0, 0.7221], ["Te", "8j", 0.2495, 0.1747, 0.2749]]}}, "values": {"formation_energy_eV_per_atom": -1.145, "energy_above_hull_meV_per_atom": 9, "cohesive_energy_eV_per_atom": 3.6, "band_gap_eV": 1.71, "gap_is_direct": false, "least_direct_gap_eV": 1.9, "density_g_per_cm3": 5.26, "volume_Å3_per_atom": 29.79, "magnetic_order": "none", "formation_energy_with_spin_orbit_eV_per_atom": -1.117, "band_gap_with_spin_orbit_eV": 1.33, "least_direct_gap_with_spin_orbit_eV": 1.35, "dimensions_of_bonding": 3, "is_polar": false, "nearest_neighbours_Å": {"Sc–Te": 2.95, "Bi–Te": 3.1, "Na–Te": 3.13}, "neighbours": {"Na1": "6 Te (2 at 3.13 and 4 at 3.24 Å) [NaTe₆ octahedron, angles 83 to 97°]", "Na2": "6 Te (2 at 3.18, 2 at 3.19 and 2 at 3.26 Å) [NaTe₆ octahedron, angles 82 to 100°]", "Bi": "6 Te at 3.10 Å [BiTe₆ octahedron, angles 87 to 93°]", "Sc": "6 Te (2 at 2.95 and 4 at 2.96 Å) [ScTe₆ octahedron, angles 86 to 93°]", "Te1": "2 Sc at 2.96 Å, 1 Bi at 3.10 Å and 3 Na (1 at 3.13 and 2 at 3.19 Å)", "Te2": "2 Sc at 2.95 and 2.96 Å, 1 Bi at 3.10 Å and 3 Na (1 at 3.18, 1 at 3.24 and 1 at 3.26 Å)"}, "lowest_mixture_of_other_formulas": [{"formula": "NaScTe2", "space_group": "R-3m", "share_of_atoms": 0.667, "formation_energy_eV_per_atom": -1.409, "structure_is_by_analogy": true}, {"formula": "NaBiTe2", "space_group": "R-3m", "share_of_atoms": 0.333, "formation_energy_eV_per_atom": -0.643, "structure_is_from": "the Materials Project"}], "energy_above_that_mixture_meV_per_atom": 9}, "notes_on_the_results": {"notes": ["Through its 6 Te, each Na shares edges with 6 Na, 2 Bi and 4 Sc, and corners with 2 Bi and 4 Sc. Through its 6 Te, Bi shares edges with 6 Na and 6 Sc, and corners with 6 Na. Through its 6 Te, Sc shares edges with 6 Na, 3 Bi and 3 Sc, and corners with 6 Na.", "No moments survive from a start with parallel spins.", "The band gap is indirect, from a point near k = (0.13, 0, −0.14) to the zone-boundary point k = (0, 1, 0). The least direct gap lies at the zone-boundary point k = (0, 1, 0). Here k is in the reciprocal axes of the conventional cell."], "on_the_method": {"known_error": "On compounds with a large volume per atom in our tests, it missed measured formation enthalpies by 0.06 eV per atom and volumes by 1.7% on average. Its competing phases and elements may have used any of our builds. Put on one zero, their energies agreed within 0.13 meV per atom in nine of ten, but about one magnetic run in fifty ended in another state."}}, "run_times": {"relaxation_and_ground_state": ["The learned potential PET-MAD, first guess at the structure, which DFT may not use (12 atoms): 17 s on 4 vCPUs (AMD EPYC).", "r²SCAN+rVV10 single point, 2 runs (12 atoms, 3×3×3 k-mesh): 9 s and 30 s (spin-polarised) on 4 vCPUs (Intel Xeon).", "r²SCAN+rVV10 single point (12 atoms, 5×5×5 k-mesh): 9 s on 16 vCPUs (Intel Xeon).", "r²SCAN+rVV10 relaxation (12 atoms, 3×3×3 k-mesh, 5 steps): 5 s on 16 vCPUs (AMD EPYC).", "r²SCAN+rVV10 single point with band energies (12 atoms, 3×3×3 k-mesh, bands at 69 k-points): 17 s on 16 vCPUs (Intel Xeon).", "r²SCAN+rVV10 single point with band energies, 3 runs (12 atoms, 3×3×3 k-mesh): from 16 s (bands at 15 k-points) to 24 s (bands at 16 k-points) on 4 vCPUs (Intel Xeon), summing to 59 s.", "r²SCAN+rVV10+SOC single point with band energies, 2 runs (12 atoms, 3×3×3 k-mesh): 18 s (with a search for the band edges over many further k-points) and 26 s (bands at 11 k-points) on 16 vCPUs (Intel Xeon).", "Together these used 28 vCPU-minutes."]}}